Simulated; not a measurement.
{"formula": "Y3TaPd12", "space_group": "P4/mmm", "property": "orbital make-up of the electronic states", "method": {"name": "r²SCAN, with Löwdin's projections of the states", "program": "our DFT code", "known_error": "In our tests on 61 crystals, our DFT code and VASP agreed within 0.05 eV on a centre and 1 point on a share nine times in ten, but another choice of orbitals often changes a share by 10 to 60% of itself, and typically moves a centre by 0.1 eV, or by 0.3 for an early metal's d and 0.7 for a metal's p."}, "notes": ["Our DFT code projects the states on free atoms' orbitals, made orthogonal by Löwdin's method, and our own script averages over energy, so counts and shares are approximate.", "A shell's centre is the mean energy of the middle 80% of its filled states, over all its element's atoms, and its marks are the means around their 10% and 90% points. Its count includes its share of the bonds, so a formally empty shell has one too.", "Energies are from the Fermi level, and states are counted down to −12 eV, or −17 for Y 4d and Ta 5d. A shell may have gaps between its marks, so its centre is a mean and needn't be a level. Weight in a distant band can pull a mark far out, and the centre too.", "Densities of states are of both spins, and are converged to about 5%, except beside narrow peaks and in dips. Those at the Fermi level are averaged over about 0.1 eV, so beside a steep edge they take in its tail.", "The d shell of Y is wide enough to take in part of the neighbours' states, so its weight in the filled states and at the Fermi level can be too high.", "These states are calculated without spin–orbit coupling, which would split Ta 5d."], "caution": "Some of these results are doubtful; see the notes after them.", "structure": {"cell": {"a": 4.046, "c": 16.252}, "sites": [["Y", "1a", 0, 0, 0], ["Y", "2g", 0, 0, 0.2514], ["Ta", "1b", 0, 0, 0.5], ["Pd", "1c", 0.5, 0.5, 0], ["Pd", "1d", 0.5, 0.5, 0.5], ["Pd", "2h", 0.5, 0.5, 0.258], ["Pd", "4i", 0, 0.5, 0.1281], ["Pd", "4i", 0, 0.5, 0.3867]], "relaxed_in": "r²SCAN", "starting_structure": "a calculated one from the Alexandria database"}, "values": {"filled_shells": {"Y 4d": {"electrons_per_atom": 2.0, "centre_eV": -2.88, "lower_mark_eV": -4.6, "upper_mark_eV": -0.6}, "Ta 5d": {"electrons_per_atom": 3.6, "centre_eV": -3.55, "lower_mark_eV": -5.5, "upper_mark_eV": -0.7}, "Pd 4d": {"electrons_per_atom": 9.3, "centre_eV": -2.97, "lower_mark_eV": -4.7, "upper_mark_eV": -1.3}}, "states_at_the_fermi_level_per_eV_per_atom": 0.18, "mean_states_per_eV_per_atom_in_ranges_from_the_fermi_level": {"−1.5 to 0 eV": 0.78, "−0.3 to 0 eV": 0.25, "0 to 0.3 eV": 0.17, "0 to 1.5 eV": 0.36}, "shares_at_the_fermi_level_percent": {"Y 4d": 22, "Pd 4d": 22, "Ta 5d": 13, "the rest": 42}, "states_at_the_fermi_level_per_eV_per_atom_of_its_element": {"Y 4d": 0.22, "Ta 5d": 0.39, "Pd 4d": 0.053}}, "ground_state": {"method": "r²SCAN", "program": "our DFT code", "energy_above_hull_meV_per_atom": 0, "magnetic_order": "none"}, "notes_on_the_results": {"notes": ["Within 1.5 eV of the Fermi level the density of states, per eV and atom and averaged over about 0.1 eV, is highest (1.22) at the lower end of that range. Within 1.5 eV of the Fermi level it is lowest (0.11) at +0.45 eV.", "The rest of the states lies in shells that aren't named, such as most elements' outer s, or in no orbital, as between the atoms. At the Fermi level it is so large that the named shells are a poor description. Most metals' empty p shells aren't projected on, so their neighbours' counts and shares take in part of that weight."]}, "run_times": {"this_property": ["Our DFT code, r²SCAN single point with density of states (16 atoms, 243 k-points, 1,024-point k-mesh for the density of states): 38 s on 16 vCPUs (Intel Xeon)."]}}